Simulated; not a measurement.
{"formula": "Zr3Pd3ZnIn2", "space_group": "Amm2", "property": "plasma frequency and Fermi velocity", "method": {"name": "r²SCAN", "program": "The DFT code and BoltzTraP2 26.3.1", "known_error": "In our tests on 28 metals, its plasma frequencies missed the measured ones by 13% in the median and were mostly too high, most of all in the magnets Fe and FeSn, at 1.7 and 2.6 times the measured."}, "notes": ["BoltzTraP2 interpolated the bands from 215 irreducible k-points. The sums over the Fermi surface are at 300 K, without spin–orbit coupling. The plasma frequency is Drude's, unscreened. All electrons are taken to have one mean free path λ, which isn't calculated. Correlations that make electrons heavier are left out."], "structure": {"cell": {"a": 3.478, "b": 12.988, "c": 7.456}, "sites": [["Zr", "2a", 0, 0, 0], ["Zr", "4d", 0, 0.1909, 0.3789], ["Pd", "2a", 0, 0, 0.5646], ["Pd", "4e", 0.5, 0.1663, 0.0909], ["Zn", "2b", 0.5, 0, 0.308], ["In", "4e", 0.5, 0.1322, 0.7231]], "relaxed_in": "r²SCAN", "starting_structure": "a calculated one from the Open Quantum Materials Database"}, "values": {"plasma_frequency_eV": 2.71, "rms_fermi_velocity_1e5_m_per_s": 3.89, "resistivity_times_mean_free_path_1e-16_ohm_m2": 27.9, "lowest_plasma_frequency_eV": 1.14, "highest_plasma_frequency_eV": 4.33, "resistivity_times_mean_free_path_along_best_axis_1e-16_ohm_m2": 11.6, "resistivity_times_mean_free_path_along_worst_axis_1e-16_ohm_m2": 121}, "ground_state": {"method": "r²SCAN", "program": "dft", "energy_above_hull_meV_per_atom": 4, "magnetic_order": "none"}, "notes_on_the_results": {"notes": ["The plasma frequency is 4.33 eV along a, 1.38 along c and 1.14 along b, with a root mean square of 2.71. On their own k-mesh, these sums have 0.35 states per eV and atom at the Fermi level.", "The resistivity times λ is 11.6 × 10⁻¹⁶ Ω m² along a, 78.7 along c and 121 along b, with a harmonic mean of 27.9."]}, "run_times": {"this_property": ["r²SCAN single point with band energies (9 atoms, 256 k-points, bands at 84 k-points): 38 s on 4 vCPUs (AMD EPYC).", "r²SCAN single point with band energies, 2 runs (9 atoms, 256 k-points): 17 s (bands at 215 k-points) and 29 s (bands at 320 k-points) on 16 vCPUs (AMD EPYC).", "BoltzTraP2, band interpolation and Boltzmann transport, 2 runs (9 atoms, 5 bands): 4 s (84 irreducible k-points) and 4 s (215 irreducible k-points) on 4 vCPUs.", "Together these used 15 vCPU-minutes."]}}